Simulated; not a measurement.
{"material": "amorphous Sb₅₀Se₅₀", "family": "infrared chalcogenide glasses", "design": {"base": "Se", "second": "Sb", "second_percent": 50, "third": null, "third_percent": 0, "fourth": null, "fourth_percent": 0}, "nominal_atomic_percent": {"Sb": 50.0, "Se": 50.0}, "method": "A learned potential (a NEP) cooled 6 melts of about 100 atoms (starting temperature 1200 K) at 0.7 K/ps, under 0.3 GPa, and another, PET-MAD, annealed them. r²SCAN+rVV10 then relaxed each glass's atoms and volume at 0 K. The melts were cooled under a load, which was chosen to bring six trial glasses near their measured densities. So fast a quench leaves more disorder than a real glass has, and the composition may really crystallise or unmix. The cells were relaxed in r²SCAN+rVV10 at one k-point, without spin, first by VASP and then more tightly by our DFT code, which moved a cell's atoms by up to 0.12 Å. The density, the neighbours, the spectrum and HSE06's levels are our DFT code's, of the cells as it left them. The moduli, the formation energy and any dielectric constant are VASP's, of the cells as VASP had left them. A cell counts as relaxed if no force is over 0.15 eV/Å. A learned potential proposes how the ions follow a strain or a field, and directions in which it slides are pinned. That can leave one cell's modulus a fifth too high. The moduli are Voigt's averages, an upper bound. Neighbours are counted within 0.4 Å of the sum of their covalent radii but not across four-membered rings, and their means are over the atoms. The mean bond length averages each kind of bond's median. The formation energy is from the elements' crystals and molecules, whose runs had their own cutoff and k-meshes, with no correction. The electrons' responses are plain r²SCAN's. The spectrum is our DFT code's, of independent electrons on a 2×2×2 mesh, with the empty bands raised by HSE06's shift. Tauc's line is fitted where α is 100,000 to 400,000 per cm. The index is at 1550 nm, from that spectrum alone. The index leaves out the defects' absorption, below the Tauc gap or under 0.25 eV in r²SCAN. From that cut up to the foot of the range of Tauc's fit, or to 0.2 eV above the cut if that is higher, ε₂ is capped by a curve of Tauc's form, (1 − cut/E)², which is scaled to meet the spectrum there, so that ε₂ falls to zero with no step. That shape is a choice. The index's standard error holds the cut and the cap still. A nearly gapless cell's index can be a fifth from the others'. In plain r²SCAN the mean gap of the cells is 0.75 eV at Γ, but 0.53 eV on the spectrum's mesh, so a gap at Γ can overstate a cell's band gap.", "check_against_measurements": {"summary": "Against measurements on chalcogenide films and glasses, this method's mean error, and its root-mean-square error in a change, were: density 3% low and 4% (32 cases, and 1 with no value); Young's modulus 14% low and 20% (32 cases); index 7% high and 11% (18 cases); dielectric constant κ 4% high and 24% (8 cases, and 2 with no value); Tauc gap 22% low and 29% (27 cases). Over amorphous materials of all sorts, they were 1% high and 2% for 50 bond lengths, and 1% high and 13% for 53 coordination numbers. Between like materials the Tauc gap did no better than predicting no change. There were too few cases to judge dielectric constant κ. No formation energy or thermal conductivity was compared. The check didn't have the cap on the spectrum, or our DFT code's relaxation, spectra and levels, so the errors with those are untested.", "properties": {"density": {"bar": "met", "least_change_taken_as_resolved": "10%"}, "Young's modulus": {"bar": "missed, with an error in a change of 20%, against a bar of 13% and 44% for predicting no change", "least_change_taken_as_resolved": "22%"}, "refractive index": {"bar": "missed, with an error in a change of 11%, against a bar of 3.5% and 22% for predicting no change", "least_change_taken_as_resolved": "13%"}, "mean bond length": {"bar": "missed, with an error in a change of 2.7% among films, against a bar of 2% and 22% for predicting no change", "least_change_taken_as_resolved": "4%"}, "mean coordination number": {"bar": "missed, with an error in a change of 13% (15% among films), against a bar of 10% and 69% for predicting no change", "least_change_taken_as_resolved": "17%"}}, "failed": {"Tauc gap, between like materials": "an error in a change of 29%, against a bar of 9% and 24% for predicting no change"}}, "caution": "Some of these results are doubtful; see the notes after them.", "density_g_per_cm3": {"mean": 5.411, "standard_error": 0.032, "cells": 5}, "youngs_modulus_gpa": null, "refractive_index": {"mean": 3.752, "standard_error": 0.065, "cells": 5}, "static_dielectric_constant": {"mean": 27.413, "standard_error": 0.031, "cells": 2}, "tauc_gap_ev": {"mean": 0.942, "standard_error": 0.049, "cells": 5}, "mean_coordination": {"mean": 2.624, "standard_error": 0.016, "cells": 5}, "mean_bond_length_angstrom": {"mean": 2.693, "standard_error": 0.002, "cells": 5}, "formation_energy_ev_per_atom": {"mean": -0.127, "standard_error": 0.002, "cells": 5}, "reuss_lower_bound_on_youngs_modulus_gpa": null, "neighbours": {"Sb": {"Sb": {"number": 1.04, "median_distance_angstrom": 2.917}, "Se": {"number": 2.104, "median_distance_angstrom": 2.638}}, "Se": {"Sb": {"number": 2.104, "median_distance_angstrom": 2.638}}}, "spectrum": {"note": "Near and below the gap it includes the defect states that so fast a quench leaves. There one cell's transition can dominate, and so coarse a mesh can exaggerate it. Points that those lowest transitions dominate are left out.", "photon_energy_ev": [0.9, 1.4, 1.9, 2.4, 2.9, 3.4, 3.9], "epsilon_2": [1.135, 4.317, 8.695, 12.849, 15.59, 15.935, 14.828]}, "each_cells_hse06_gap_between_levels_at_gamma_ev": [0.939, 1.01, 1.11, 1.291, 0.64], "hse06_shift_of_the_spectrum_ev": 0.299, "each_cells_refractive_index": [3.689, 3.802, 3.703, 3.586, 3.967], "notes_on_the_results": {"why_null": "Values of youngs_modulus_gpa and reuss_lower_bound_on_youngs_modulus_gpa that aren't known to be sound are left out.", "remarks": ["1 of the 6 melts ended with crystallites or stacked layers, and is left out.", "Cell 3 gave no response to a field. The electrons didn't reach self-consistency.", "HSE06's highest filled and lowest empty levels at Γ may be a defect's.", "HSE06's shift is how much further apart it puts the six levels on each side of the gap, on average, than r²SCAN does.", "Tauc's line is fitted to the cells' mean r²SCAN spectrum of independent electrons, raised by HSE06's shift, where α is 100,000 to 400,000 cm⁻¹.", "The cells that have a spectrum have a mean density of 5.411 g/cm³.", "The index depends on the place and the shape of its cut. With a linear ramp from 0.2 eV below the cut to 0.2 eV above it, in place of the cap, it would be 3.831."]}, "run_times": ["melt and quench on a learned NEP in LAMMPS, and an anneal on PET-MAD-S 1.6, 6 runs (100 atoms): 675 to 1,226 s each on 4 vCPUs (AMD EPYC, Intel Xeon).", "r²SCAN+rVV10 relaxation in our DFT code, 5 runs (100 atoms): 55 to 230 s each on 8 vCPUs (AMD EPYC, Intel Xeon).", "r²SCAN optical spectrum and HSE06 levels in our DFT code, 5 runs (100 atoms): 115 to 485 s each on 16 vCPUs (AMD EPYC, Intel Xeon)."]}